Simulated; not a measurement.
{"formula": "CaMnTeO6", "space_group": "P-31c", "property": "magnetic ground state among collinear orders", "method": {"name": "r²SCAN+U (U = 1.7 eV on Mn)", "program": "dft", "known_error": "On oxides and halides with a U in our tests, it told rightly whether a magnet has a net moment or is an antiferromagnet in 158 of 184, missed measured ordered moments by 0.3 μB on average, and gave an order to 10 of 11 that really have none. Its competing phases and elements may have used one too. Put on one zero, their energies agreed within 0.13 meV per atom in nine of ten, but about one magnetic run in fifty ended in another state."}, "notes": ["The moments are spins alone, and a site's is that within a sphere whose radius is about 0.4 of its atom's shortest bond.", "The values with spin–orbit coupling rest on a further run, with no atom moved and the spins started along c. All the others leave it out.", "In our tests on oxides, the gap in r²SCAN with a U missed measured ones by 0.5 eV on average, and was about as often too wide as too narrow.", "The nearest spins form triangles, whose three spins can't all be opposed. So a non-collinear order, which this search leaves out, may be lower."], "caution": "Some of these results are doubtful; see the notes after them.", "structure": {"cell": {"a": 5.051, "c": 10.109}, "sites": [["Ca", "2b", 0, 0, 0], ["Mn", "2c", "1/3", "2/3", 0.25], ["Te", "2d", "2/3", "1/3", 0.25], ["O", "12i", 0.0032, 0.3733, 0.145]], "relaxed_in": "r²SCAN+U (U = 1.7 eV on Mn)", "starting_structure": "a calculated one from the Alexandria database"}, "values": {"magnetic_order": "antiferromagnetic", "kind_of_order_is_decided_in_this_method": true, "net_moment_μB_per_formula_unit": 0.0, "site_moments_μB": {"Mn": [2.61, -2.61]}, "with_spin_orbit": {"sizes_of_spin_moments_μB": {"Mn": 2.61}}, "without_it_on_the_same_k_points": {"sizes_of_spin_moments_μB": {"Mn": 2.61}}, "list_of_orders": [{"order": "the ground state's order (spins opposed in 2/3 of the Mn–Mn pairs at 5.05 Å and 1/3 at 5.84 Å)", "energy_meV_per_magnetic_atom": -1.2}, {"order": "spins opposed in 2/3 of the Mn–Mn pairs at 5.05 Å and half at 5.84 Å", "energy_meV_per_magnetic_atom": -1.2}, {"order": "spins opposed in 2/3 of the Mn–Mn pairs at 5.05 Å and 2/3 at 5.84 Å", "energy_meV_per_magnetic_atom": -1.2}, {"order": "parallel spins", "energy_meV_per_magnetic_atom": 0}]}, "ground_state": {"method": "r²SCAN+U", "program": "dft", "energy_above_hull_meV_per_atom": 0}, "notes_on_the_results": {"notes": ["By their coarse meshes of k-points, the list's energies can be several meV off.", "Spins are opposed in 2/3 of the Mn–Mn pairs at 5.05 Å and in 1/3 at 5.84 Å. The spins form (100) layers 1.5 to 2.9 Å apart, two up and two down.", "This is the lowest state found from seven collinear starts. The list's distances and energies, per Mn, are from rougher runs with fewer k-points, on the structure relaxed from parallel spins. With the full k-points, and relaxed only where that promised a gain, this state lies 1.2 meV per Mn below parallel spins. Relaxing this order promised next to no gain, so its structure is the one to which the parallel start relaxed. The list leaves out further states, from 0.0 up."]}}